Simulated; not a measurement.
{"formula": "NaNiF3", "space_group": "Pnma", "property": "orbital make-up of the electronic states", "method": {"name": "r²SCAN+U (U = 2.4 eV on Ni), with Löwdin's projections of the states", "program": "our DFT code", "known_error": "In our tests on eleven compounds of Cr to Ni, VASP's U, which acts on other orbitals than our DFT code's, gave the d states 1 to 9 points more of the valence edge, in one made the lowest empty state another band's, and moved the d states' centre up by up to 0.4 eV and the anion's p down by up to 0.6 in the five where those were compared, while another choice of orbitals often changes a share by 10 to 60% of itself."}, "notes": ["Our DFT code projects the states on free atoms' orbitals, made orthogonal by Löwdin's method, and our own script averages over energy, so counts and shares are approximate.", "A shell's centre is the mean energy of the middle 80% of its filled states, over all its element's atoms, and its marks are the means around their 10% and 90% points. Its count includes its share of the bonds, so a formally empty shell has one too.", "What a shell has below the lowest energy that is counted, as in the 2s bands of N, O and F, is left out, so its count can be short.", "Energies are from the valence-band top, and states are counted down to −12 eV. A shell may have gaps between its marks, so its centre is a mean and needn't be a level. Weight in a distant band can pull a mark far out, and the centre too.", "The U lowers the filled states of the shell that it acts on and raises the empty ones, so these figures depend on its size.", "The shares of the highest filled and the lowest empty state are means over any states that are degenerate with them. Those within 0.3 eV can differ, since a flatter band nearby can outweigh that state.", "The rest of the states lies in shells that aren't named, such as most elements' outer s, or in no orbital, as between the atoms. Most metals' empty p shells aren't projected on, so their neighbours' counts and shares take in part of that weight.", "The remaining notes are on the crystal's structure and ground state.", "In our tests on five chlorides and bromides, the gap in r²SCAN with a U was up to 1.5 eV too narrow. We have tested no fluoride, whose gap may be several eV too narrow.", "r²SCAN+U can choose the wrong magnetic order, or give one to a crystal that really has none."], "structure": {"cell": {"a": 5.539, "b": 7.652, "c": 5.325}, "sites": [["Na", "4c", 0.0622, 0.25, 0.4819], ["Ni", "4a", 0, 0, 0], ["F", "4c", 0.4633, 0.25, 0.6073], ["F", "8d", 0.1997, 0.5557, 0.6954]], "relaxed_in": "r²SCAN+U (U = 2.4 eV on Ni)", "starting_structure": "a measured one from the Crystallography Open Database"}, "values": {"filled_shells": {"Ni 3d": {"electrons_per_atom": 8.1, "centre_eV": -1.58, "lower_mark_eV": -4.6, "upper_mark_eV": -0.2}, "F 2p": {"electrons_per_atom": 5.8, "centre_eV": -2.85, "lower_mark_eV": -4.7, "upper_mark_eV": -1.0}}, "shares_within_0.3_eV_of_the_valence_band_top_percent": {"Ni 3d": 74, "F 2p": 26, "the rest": 1}, "shares_within_0.3_eV_of_the_conduction_band_bottom_percent": {"Ni 3d": 88, "F 2p": 8, "the rest": 3}, "shares_of_the_highest_filled_state_percent": {"Ni 3d": 68, "F 2p": 32, "the rest": 1}, "shares_of_the_lowest_empty_state_percent": {"Ni 3d": 87, "F 2p": 5, "the rest": 8}}, "ground_state": {"method": "r²SCAN+U", "program": "our DFT code", "energy_above_hull_meV_per_atom": 0, "magnetic_order": "antiferromagnetic"}, "run_times": {"this_property": ["Our DFT code, r²SCAN+U single point with density of states (20 atoms, 100 k-points, 880-point k-mesh for the density of states, spin-polarised): 85 s on 16 vCPUs (AMD EPYC)."]}}